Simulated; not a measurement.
{"formula": "AuGe13Si17P", "space_group": "P1", "property": "band gap", "method": {"name": "HSE06, without phonons or spin–orbit coupling, but for the values that name the coupling", "program": "dft", "known_error": "In our tests HSE06 closed several narrow gaps, of up to 0.3 eV, and an optical one of 0.75 eV. A zero can also be false where the real crystal has a lower symmetry."}, "values": {"band_gap_eV": 0.0, "band_gap_with_spin_orbit_eV": 0.0}, "structure": {"cell": {"a": 6.831, "b": 10.296, "c": 10.346, "alpha": 80.56, "beta": 83.83, "gamma": 70.84}, "sites": [["Au", "1a", 0.0034, 0.0049, -0.005], ["Ge", "1a", 0.3565, 0.8038, 0.344], ["Ge", "1a", 0.3635, 0.6721, 0.7182], ["Ge", "1a", 0.3692, 0.2925, 0.8546], ["Ge", "1a", 0.4917, 0.6893, 0.9284], ["Ge", "1a", 0.4893, 0.1863, 0.4257], ["Ge", "1a", 0.5046, 0.0543, 0.7997], ["Ge", "1a", 0.4922, 0.5622, 0.3017], ["Ge", "1a", 0.862, 0.3551, 0.6631], ["Ge", "1a", 0.8719, 0.6062, 0.9118], ["Ge", "1a", 0.8796, 0.9657, 0.793], ["Ge", "1a", 0.9882, 0.3609, 0.8744], ["Ge", "1a", 0.9936, 0.1164, 0.6134], ["Ge", "1a", 0.9911, 0.5029, 0.487], ["Si", "1a", 0.3542, 0.5514, 0.1014], ["Si", "1a", 0.3545, 0.1755, 0.2206], ["Si", "1a", 0.3652, 0.0419, 0.599], ["Si", "1a", 0.3649, 0.4213, 0.4762], ["Si", "1a", 0.4893, 0.434, 0.6765], ["Si", "1a", 0.4862, 0.3182, 0.0578], ["Si", "1a", 0.4931, 0.8148, 0.5462], ["Si", "1a", 0.4897, 0.9431, 0.1695], ["Si", "1a", 0.8508, 0.2307, 0.0569], ["Si", "1a", 0.8521, 0.87, 0.1596], ["Si", "1a", 0.8608, 0.7379, 0.5298], ["Si", "1a", 0.8637, 0.1113, 0.4085], ["Si", "1a", 0.8665, 0.4896, 0.2841], ["Si", "1a", 0.9814, 0.8818, 0.3591], ["Si", "1a", 0.9908, 0.7431, 0.729], ["Si", "1a", 0.9869, 0.6354, 0.1143], ["Si", "1a", 0.9865, 0.2574, 0.2429], ["P", "1a", 0.3767, 0.9224, 0.975]], "relaxed_in": "r²SCAN", "starting_structure": "a calculated one from the Open Quantum Materials Database"}, "ground_state": {"method": "r²SCAN", "program": "dft", "energy_above_hull_meV_per_atom": 57, "band_gap_eV": 0.0, "band_gap_with_spin_orbit_eV": 0.0, "magnetic_order": "none"}, "notes_on_the_results": {"notes": ["The valence and conduction bands overlap, by at least 0.04 eV.", "When HSE06 is made self-consistent with spin–orbit coupling, any gap is still under 0.05 eV."]}, "run_times": {"this_property": ["HSE06 single point with band energies (32 atoms, 16 k-points, bands at 6 k-points): 89 s on 32 vCPUs (Intel Xeon).", "HSE06+SOC single point with band energies (32 atoms, 16 k-points, bands at 2 k-points): 49 min on 8 vCPUs (Intel Xeon).", "Together these used 7.3 vCPU-hours."]}}